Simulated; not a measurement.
{"formula": "RbPbInTe3", "space_group": "Cmcm", "property": "Bader charges", "method": {"name": "r²SCAN+rVV10, with Bader's analysis of the density", "program": "our DFT code", "known_error": "In our tests on over 100 crystals, our DFT code's and VASP's mean charges of an element differed by 0.01 e in the median, and by about 0.3 e at most, in perchlorates, where our DFT code's match a calculation with all the electrons."}, "notes": ["A Bader charge is not an oxidation state: in a salt it's usually smaller, and in an alloy it also counts how the atoms share the space.", "Our own script averages the atoms' charges, and gives any maximum of the density on a bond between two like atoms of a non-metal or metalloid to those atoms.", "The values leave out spin–orbit coupling.", "The remaining notes are on the crystal's structure and ground state.", "Without spin–orbit coupling, the gap in r²SCAN+rVV10 of a compound of Pb, Bi or Po can be far wider than the real one, as it is in PbTe and Bi₂Te₃.", "With spin–orbit coupling a gap in r²SCAN+rVV10 is usually too narrow, so it needn't be nearer the real one than the gap without."], "values": {"mean_charges_e": {"Rb": 0.8, "Pb": 0.78, "In": 0.75, "Te": -0.78}, "mean_basin_volumes_Å3": {"Rb": 30.1, "Pb": 26.7, "In": 23.3, "Te": 48.3}}, "structure": {"cell": {"a": 4.596, "b": 16.055, "c": 12.2}, "sites": [["Rb", "4c", 0, 0.2546, 0.25], ["Pb", "4a", 0, 0, 0], ["In", "4c", 0, 0.545, 0.25], ["Te", "4c", 0, 0.9341, 0.25], ["Te", "8f", 0, 0.3626, 0.5591]], "relaxed_in": "r²SCAN+rVV10", "starting_structure": "a calculated one from the Open Quantum Materials Database"}, "ground_state": {"method": "r²SCAN+rVV10", "program": "our DFT code", "energy_above_hull_meV_per_atom": 36, "magnetic_order": "none"}, "run_times": {"this_property": ["Our DFT code, r²SCAN+rVV10 single point with Bader charges (12 atoms, 96 k-points): 90 s on 4 vCPUs (Intel Xeon)."]}}